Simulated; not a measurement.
{"formula": "C12H20N10O6Zn", "space_group": "P-1", "property": "orbital make-up of the electronic states", "method": {"name": "r²SCAN+rVV10, with Löwdin's projections of the states", "program": "our DFT code", "known_error": "In our tests on 61 crystals, our DFT code and VASP agreed within 0.05 eV on a centre and 1 point on a share nine times in ten, but another choice of orbitals often changes a share by 10 to 60% of itself, and typically moves a centre by 0.1 eV, or by 0.3 for an early metal's d and 0.7 for a metal's p."}, "notes": ["Our DFT code projects the states on free atoms' orbitals, made orthogonal by Löwdin's method, and our own script averages over energy, so counts and shares are approximate.", "A shell's centre is the mean energy of the middle 80% of its filled states, over all its element's atoms, and its marks are the means around their 10% and 90% points. Its count includes its share of the bonds, so a formally empty shell has one too.", "What a shell has below the lowest energy that is counted, as in the 2s bands of N, O and F, is left out, so its count can be short.", "In our tests against measurement (in arXiv:1505.05245 and arXiv:2007.11150), r²SCAN put the d states of Zn and Cd 1.6 to 3.2 eV too high.", "Energies are from the valence-band top, and states are counted down to −12 eV, or −17 for Zn 3d. A shell may have gaps between its marks, so its centre is a mean and needn't be a level. Weight in a distant band can pull a mark far out, and the centre too.", "The shares of the highest filled and the lowest empty state are means over any states that are degenerate with them. Those within 0.3 eV can differ, since a flatter band nearby can outweigh that state.", "The rest of the states lies in shells that aren't named, such as most elements' outer s, or in no orbital, as between the atoms. Most metals' empty p shells aren't projected on, so their neighbours' counts and shares take in part of that weight.", "The remaining notes are on the crystal's structure and ground state.", "In a crystal of molecules, the gap in r²SCAN+rVV10 was typically 35 to 45% narrower than by G₀W₀ in our tests."], "values": {"filled_shells": {"Zn 3d": {"electrons_per_atom": 10.0, "centre_eV": -3.45, "lower_mark_eV": -5.0, "upper_mark_eV": -1.3}, "C 2p": {"electrons_per_atom": 2.8, "centre_eV": -4.62, "lower_mark_eV": -9.9, "upper_mark_eV": -0.6}, "O 2p": {"electrons_per_atom": 5.1, "centre_eV": -3.61, "lower_mark_eV": -7.3, "upper_mark_eV": -1.0}, "N 2p": {"electrons_per_atom": 3.4, "centre_eV": -3.59, "lower_mark_eV": -9.5, "upper_mark_eV": -0.7}, "H 1s": {"electrons_per_atom": 0.5, "centre_eV": -5.94, "lower_mark_eV": -8.7, "upper_mark_eV": -2.8}}, "shares_within_0.3_eV_of_the_valence_band_top_percent": {"N 2p": 44, "C 2p": 28, "Zn 3d": 11, "O 2p": 10, "H 1s": 2, "the rest": 6}, "shares_within_0.3_eV_of_the_conduction_band_bottom_percent": {"C 2p": 57, "N 2p": 38, "the rest": 4}, "shares_of_the_highest_filled_state_percent": {"N 2p": 34, "Zn 3d": 21, "O 2p": 21, "C 2p": 10, "H 1s": 4, "the rest": 10}, "shares_of_the_lowest_empty_state_percent": {"C 2p": 57, "N 2p": 39, "H 1s": 1, "the rest": 4}}, "structure": {"cell": {"a": 7.011, "b": 7.597, "c": 8.618, "alpha": 87.62, "beta": 88.69, "gamma": 81.66}, "sites": [["Zn", "1a", 0, 0, 0], ["C", "2i", 0.1348, 0.89, 0.6757], ["C", "2i", 0.1674, 0.6558, 0.8544], ["C", "2i", 0.1827, 0.7782, 0.5541], ["C", "2i", 0.2167, 0.5343, 0.7403], ["C", "2i", 0.2223, 0.5949, 0.5855], ["C", "2i", 0.2661, 0.4688, 0.4626], ["O", "2i", 0.164, 0.839, 0.1682], ["O", "2i", 0.2173, 0.1651, 0.975], ["O", "2i", 0.4856, 0.0986, 0.7495], ["N", "2i", 0.1244, 0.8312, 0.8239], ["N", "2i", 0.2366, 0.5046, 0.3106], ["N", "2i", 0.2932, 0.3516, 0.2424], ["N", "2i", 0.3392, 0.2973, 0.4879], ["N", "2i", 0.3547, 0.2285, 0.3485], ["H", "2i", 0.1021, 0.0327, 0.6552], ["H", "2i", 0.1584, 0.6115, 0.9751], ["H", "2i", 0.1658, 0.7151, 0.2083], ["H", "2i", 0.1895, 0.8336, 0.4368], ["H", "2i", 0.2428, 0.394, 0.7724], ["H", "2i", 0.255, 0.2362, 0.0585], ["H", "2i", 0.2957, 0.8634, 0.1869], ["H", "2i", 0.3272, 0.1325, 0.9034], ["H", "2i", 0.436, 0.1706, 0.6566], ["H", "2i", 0.4674, 0.0218, 0.2888]], "relaxed_in": "r²SCAN+rVV10", "starting_structure": "a measured one from the Crystallography Open Database"}, "ground_state": {"method": "r²SCAN+rVV10", "program": "our DFT code", "energy_above_hull_meV_per_atom": 194, "magnetic_order": "none"}, "run_times": {"this_property": ["Our DFT code, r²SCAN+rVV10 single point with density of states (49 atoms, 48 k-points, 448-point k-mesh for the density of states): 3.3 min on 16 vCPUs (Intel Xeon)."]}}